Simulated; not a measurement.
{"formula": "Li3AuI4", "space_group": "Pmn2_1", "property": "Bader charges", "method": {"name": "r²SCAN+rVV10, with Bader's analysis of the density", "program": "our DFT code", "known_error": "In our tests on over 100 crystals, our DFT code's and VASP's mean charges of an element differed by 0.01 e in the median, and by about 0.3 e at most, in perchlorates, where our DFT code's match a calculation with all the electrons."}, "notes": ["A Bader charge is not an oxidation state: in a salt it's usually smaller, and in an alloy it also counts how the atoms share the space.", "Our own script averages the atoms' charges, and gives any maximum of the density on a bond between two like atoms of a non-metal or metalloid to those atoms.", "The values leave out spin–orbit coupling.", "The remaining notes are on the crystal's structure and ground state.", "In our tests on compounds of Rh, Ir, Pd, Pt or Au with oxygen or a halogen, the gap in r²SCAN+rVV10 was typically 30 to 50% narrower than HSE06's, which may itself be too wide.", "With spin–orbit coupling a gap in r²SCAN+rVV10 is usually too narrow, so it needn't be nearer the real one than the gap without."], "structure": {"cell": {"a": 8.963, "b": 7.758, "c": 7.379}, "sites": [["Li", "2a", 0, 0.1693, 0], ["Li", "4b", 0.2467, 0.3338, 0.4996], ["Au", "2a", 0, 0.8307, 0.5162], ["I", "2a", 0, 0.1678, 0.3711], ["I", "2a", 0, 0.8333, 0.8881], ["I", "4b", 0.2475, 0.3354, 0.8712]], "relaxed_in": "r²SCAN+rVV10", "starting_structure": "a calculated one from the Alexandria database"}, "values": {"mean_charges_e": {"Li": 0.89, "Au": 0.04, "I": -0.68}, "mean_basin_volumes_Å3": {"Li": 4.1, "Au": 29.7, "I": 53.3}}, "ground_state": {"method": "r²SCAN+rVV10", "program": "our DFT code", "energy_above_hull_meV_per_atom": 66, "magnetic_order": "none"}, "run_times": {"this_property": ["Our DFT code, r²SCAN+rVV10 single point with Bader charges (16 atoms, 96 k-points): 38 s on 16 vCPUs (Intel Xeon)."]}}